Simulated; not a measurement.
{"formula": "Ho2Cu2In", "space_group": "P4/mbm", "property": "surface energy and work function", "of": {"face": "(1 1 0)", "termination": "half a plane of In, with Ho at 0.82 Å beneath it as cut"}, "method": {"name": "r²SCAN on a slab", "program": "our DFT code", "known_error": "In our r²SCAN tests, work functions were 0.2 eV too low on average and up to 0.7 (37 faces of 16 crystals), and five elements' mean surface energies within 21% of measurement; compounds' are untested."}, "notes": ["The surface stress is rough: in our test on one face of a metal, it went from 0.8 to 1.9 N/m with the mesh and the thickness.", "The cut leaves half of one plane on each side, and a face that ends in a whole plane can have very different values.", "The cut breaks 20.6 Ho–In (3.32 Å), 10.3 Cu–In (2.97 Å) and 10.3 Ho–Cu (2.86 Å) bonds per nm², for the two new faces together.", "The slab is bare and stoichiometric. A learned potential (PET-OMat) chose its cut and starting positions, from which r²SCAN relaxed it. A reconstruction may have been missed, and no other thickness was tried.", "The remaining notes are on the crystal's structure and ground state.", "Ho is calculated as trivalent, with its 4f electrons held in the core, so their moment and levels are left out. Its PAW file is pslibrary's, regenerated with an added f projector that was set by agreement with VASP."], "structure": {"cell": {"a": 7.451, "c": 3.692}, "sites": [["Ho", "4g", 0.1721, 0.6721, 0], ["Cu", "4h", 0.3799, 0.8799, 0.5], ["In", "2b", 0, 0, 0.5]], "relaxed_in": "r²SCAN", "starting_structure": "a calculated one from the Open Quantum Materials Database", "slab": {"atoms": 30, "thickness_A": 15.8, "surface_cell": {"a": 3.69, "b": 10.54, "gamma": 90.0}}}, "values": {"surface_energy_J_per_m2": 1.41, "work_function_eV": 3.9, "tensile_surface_stress_averaged_over_directions_N_per_m": 0.7, "outer_atoms_move_out_from_slab_middle_A": {"In": -0.19}}, "ground_state": {"method": "r²SCAN", "program": "our DFT code", "energy_above_hull_meV_per_atom": 0, "magnetic_order_without_4f_moments": "none"}, "notes_on_the_results": {"notes": ["Another cut of this face gives 1.39 J/m², as the mean of its two sides.", "Another cut of this face gives 1.41 J/m², as the mean of its two sides."]}, "run_times": {"this_property": ["The learned potential PET-OMat, first guess at the structure, which DFT may not use (10 atoms): 8 s on 4 vCPUs (Intel Xeon).", "The learned potential PET-OMat, screening and relaxations of candidate slabs, 3 runs (at most 112 atoms): from 41 s (1 face) to 3.7 min (10 faces) on 16 vCPUs (AMD EPYC), summing to 5.0 min.", "Our DFT code, r²SCAN relaxation in a fixed cell, 5 runs (cell with vacuum): from 37 s (20 atoms, 50 k-points, 5 steps) to 4.0 min (60 atoms, 20 k-points, 5 steps) on 16 vCPUs (AMD EPYC), summing to 8.2 min.", "Our DFT code, r²SCAN single point, 9 runs: from 19 s (10 atoms, 1,080 k-points) to 7.3 min (60 atoms, 45 k-points, cell with vacuum) on 16 vCPUs (AMD EPYC), summing to 14 min.", "Together these used 7.3 vCPU-hours.", "These runs were for 5 cuts of its faces together."]}}